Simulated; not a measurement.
{"property": "capture of carriers at a defect's level", "host": "β-Si₃N₄", "formula": "Si3N4", "space_group": "P6_3/m", "defect": "an interstitial O", "symbol": "O_i", "level": "(0/-1)", "series": ["Capture at the levels of O_i in β-Si₃N₄", "Capture at the (0/-1) level of O_i in β-Si₃N₄, alone and with a neighbouring defect", "Capture at the (0/-1) level of interstitials in β-Si₃N₄", "Capture at the (0/-1) level of interstitial O, in several hosts"], "method": "Every value is calculated by DFT, and not measured, in our plane-wave PAW DFT code. Each is under its method's name: the screened hybrid HSE06; DD-r²SCAN, which is r²SCAN with a share of 1/ε∞ = 0.248 of unscreened exact exchange; the middle-range hybrid HISS; or plain r²SCAN, whose gap is too narrow. The cell has 168 sites, on r²SCAN's lattice, with one mean-value k-point and smooth cutoffs centred on 510 eV (HSE06 and HISS) and 540 eV (DD-r²SCAN and r²SCAN). Each charge's start came from a search of many sites, shapes and spins in r²SCAN and HSE06, on an earlier build. HSE06 relaxed those starts. To find two states that a downhill path joins, one charge's structure is then given the other charge and relaxed. Each method relaxed both states at those spins, and followed each along the line through the minima, with closed shells kept unpolarised. Lower electronic states were searched for at both minima's structures, and not at the other points. The points take a looser SCF tolerance than the default, which moved a test's energy by under 0.2 meV. Where the carrier leaves its orbital on the defect, the difference of the two curves is extended as a straight line. Levels have Kumagai and Oba's correction (Phys. Rev. B 89, 195205), and count from that method's own band edges. The ions beyond the cell are added, as a second vibration that a point charge displaces, to the relaxation energies, Huang–Rhys factors, light, barriers and cross-sections. Cross-sections follow Alkauskas, Yan and Van de Walle (Phys. Rev. B 90, 075202), on each method's anharmonic curves. All take HSE06's electron–phonon coupling with the bands within 26 meV of the edge, uncorrected for the cell's charge, and a point charge's Sommerfeld factor at HSE06's harmonic mean mass. That analysis is by our own code. There is no spin–orbit coupling, dispersion term, vibrational entropy or narrowing of the gap by vibrations.", "lab_check": {"result": "This kind missed most of the marks that were set before it was compared with measurements. Only its levels passed. The figures are HSE06's, mostly for Si, Ge and GaN, and no gate oxide or silicon nitride was checked.", "levels": "Passed in HSE06 and DD-r²SCAN, and missed in the other two. 55 of 57 were found, and missed by 0.13 eV on average (10% of the gap), and by up to 0.67. DD-r²SCAN's missed by 0.13, HISS's by 0.18 and r²SCAN's by 0.28. Differences within a host missed by 0.14 eV, which is 90% of their mean size, though those over 0.2 eV had the right sign in 93% of pairs. The only three in oxides (Ga₂O₃ and ZnO) were all about 0.4 eV too shallow (34 to 71% of their depth). HSE06's gaps of GaN and AlN are 8% too narrow, and the other hybrids' 5 to 16% too wide. Oxides' gaps may be further off.", "relaxation_energies": "Missed. 20 were too large by 0.17 eV on average (53% of the measured mean), as an offset and not a factor, and the other hybrids' were larger still. In GaN about 0.07 eV of that comes from how the measured ones are defined. Changes within a host were good to 28%, and those over 0.1 eV had the right sign in 96% of pairs. Ten phonon energies were 37% too low, largely as they leave out the ions beyond the cell.", "light": "Missed. All 16 energies were too low, by 0.45 eV on average (17%; DD-r²SCAN's missed by 12% and HISS's by 11%) and by up to 1.3 in ZnO, though changes over 0.2 eV within a host all had the right sign. Ten widths in GaN were within 11% on average, but their order was unreliable.", "cross_sections": "Missed badly. 30 of 44 got a value. The 16 that release under three times their relaxation energy were off by a median factor of 10, and by up to 10⁵. The other 14 were off by a median factor of about 6,000, and by up to 10¹⁰ or more, nearly all too low, as were all 7 at attractive centres.", "barriers": "Missed. The cross-sections' own had a value for only 11, which missed by 0.02 eV on average, or as much as their size. Of the 16 classical barriers on the curves, 8 were under 0.1 eV, and the rest were 0.12 to 2.3 eV. So a high barrier or a small cross-section here doesn't show that the real capture is slow."}, "known_error": "A random sample, of 69 levels of 25 defects, was repeated in HSE06 in a cell about twice as large, at one k-point. In gaps over 2 eV the levels moved by 0.3% of the gap on average, the relaxation energies by 1.5% of their mean and the barriers by 5% of theirs. In narrower gaps those were 1.3%, 7% and 27%, the last mostly in a few cases. Cross-sections typically moved under twofold, but at worst by over 10⁵ (in Ge). By the later, fuller set of those repeats, about one in nine distances between the minima, and one in seven Huang–Rhys factors, moved by 10% or more. Searching 26 crossings in all coordinates changed their barriers by about 20% of their mean, and lowered 5 by over 0.1 eV. In a small cell, VASP's HSE06 repeated 172 sums of the two relaxation energies to 0.3% of their mean in the wider gaps, and to 0.5% in the narrower. In one more it ended in another electronic state, and was 55% higher. A barrier that rests on an extended curve is rough. Searching 61 defects again, with three times the random moves, found a lower state at 7 of their 183 stable charges (4%).", "definitions": "Q is the mass-weighted distance along the straight line from the higher charge's minimum (x = 0) to the lower's (x = 1). A charge's relaxation energy is its energy at the other's structure above its own minimum. Its phonon energy is from the cell's curvature along Q about that minimum, and its Huang–Rhys factor counts the phonons in its relaxation. A barrier on the curves is the least classical energy at which the two states meet, with the carrier at its band's edge. Tunnelling or a crossing off the line can make a real activation energy far lower, and a repulsive centre's field adds to it. Marcus's is (released − λ)²/4λ, for the mean relaxation energy λ, where the two are within twofold. A capture is inverted if it releases more than the final charge's relaxation energy. Light's energies are vertical ones, between the level and that band's edge. They're given where they lie in the gap and both charges keep the carrier on the defect, and don't show that it glows. A width is at half height, for a Gaussian. It takes one vibration along the line for all those in the cell, and so is narrower than they would give wherever soft and stiff ones both take part. A cross-section is for direct capture by many phonons alone, into one final structure, and is the coefficient over √(3kT/m), with the density-of-states mass. It leaves out capture through excited or hydrogen-like states, other vibrations, Auger capture and light, so a real one can be far larger. The carrier is taken to be in its band, though many oxides trap holes by themselves. A host's atom between the sites, with an empty site beside it, has sometimes just swung aside by about 1 Å, with its bonds whole. A small v is a vacancy.", "notes_with_values_in_HSE06_unless_they_name_another_method": ["Some of these results are doubtful; see the notes after them."], "band_gap_eV": {"HSE06": 5.77, "DD-r²SCAN": 6.95, "HISS": 6.62, "r²SCAN": 4.99}, "level_above_valence_band_eV": {"HSE06": 2.53, "DD-r²SCAN": 2.91, "HISS": 3.04, "r²SCAN": 1.71}, "distance_between_the_minima_u½Å": {"HSE06": 2.53, "DD-r²SCAN": 2.63, "HISS": 2.68, "r²SCAN": 2.51}, "longest_move_of_an_atom_Å": {"HSE06": 0.43, "DD-r²SCAN": 0.48, "HISS": 0.49, "r²SCAN": 0.43}, "part_of_each_relaxation_energy_from_ions_beyond_the_cell_eV": 0.21, "states": [{"charge": 0, "net_spin_μB": 0, "structure_in_HSE06": "One O lies between the sites, with 1 N at 1.48 Å and 1 Si at 1.78 Å.", "relaxation_energy_eV": {"HSE06": 2.68, "DD-r²SCAN": 2.88, "HISS": 3.21, "r²SCAN": 2.01}, "phonon_energy_meV": {"HSE06": 94, "DD-r²SCAN": 94, "HISS": 100, "r²SCAN": 86}, "Huang_Rhys_factor": {"HSE06": 28.0, "DD-r²SCAN": 30.0, "HISS": 32.0, "r²SCAN": 22.0}}, {"charge": -1, "net_spin_μB": 1, "structure_in_HSE06": "One O lies between the sites, with 1 Si at 1.75 Å and 1 N at 2.17 Å.", "relaxation_is_a_rough_one_from_an_extended_curve_in": "HSE06, HISS and r²SCAN", "relaxation_energy_eV": {"HSE06": 3.94, "DD-r²SCAN": 4.03, "HISS": 4.42, "r²SCAN": 3.65}, "phonon_energy_meV": {"HSE06": 55, "DD-r²SCAN": 55, "HISS": 55, "r²SCAN": 55}, "Huang_Rhys_factor": {"HSE06": 69.0, "DD-r²SCAN": 72.0, "HISS": 79.0, "r²SCAN": 65.0}}], "electron_capture": {"reaction": "O_i(0) + e⁻ → O_i(-1)", "centre": "neutral", "energy_released_eV": {"HSE06": 3.24, "DD-r²SCAN": 4.04, "HISS": 3.58, "r²SCAN": 3.28}, "barrier_rests_on_an_extended_curve_in": "HSE06, DD-r²SCAN, HISS and r²SCAN", "barrier_on_the_curves_eV": {"HSE06": 0.04, "DD-r²SCAN": 0.0, "HISS": 0.05, "r²SCAN": 0.01}, "Marcus's_barrier_eV": {"HSE06": 0.0, "DD-r²SCAN": 0.02, "HISS": 0.0, "r²SCAN": 0.02}, "absorbed_light_that_frees_the_carrier_eV": {"DD-r²SCAN": 6.92}, "no_cross_section": "No usable electron–phonon coupling was obtained."}, "hole_capture": {"reaction": "O_i(-1) + h⁺ → O_i(0)", "centre": "attractive", "energy_released_eV": {"HSE06": 2.53, "DD-r²SCAN": 2.91, "HISS": 3.04, "r²SCAN": 1.71}, "barrier_rests_on_an_extended_curve_in": "r²SCAN", "barrier_on_the_curves_eV": {"HSE06": 0.01, "DD-r²SCAN": 0.0, "HISS": 0.01, "r²SCAN": 0.05}, "Marcus's_barrier_eV": {"HSE06": 0.05, "DD-r²SCAN": 0.02, "HISS": 0.04, "r²SCAN": 0.11}, "absorbed_light_that_frees_the_carrier_eV": {"DD-r²SCAN": 6.94}, "no_cross_section": "No usable electron–phonon coupling was obtained."}, "agreement_between_methods": {"the_level_lies": {"in the gap's lower half": "HSE06, DD-r²SCAN, HISS and r²SCAN"}, "the_lower_barrier_on_the_curves_is": {"neither, within 0.05 eV or both too high": "HSE06, DD-r²SCAN, HISS and r²SCAN"}, "the_electron's_capture_is": {"not inverted": "HSE06, HISS and r²SCAN", "inverted": "DD-r²SCAN"}, "the_hole's_capture_is": {"not inverted": "HSE06, HISS and r²SCAN", "inverted": "DD-r²SCAN"}, "range_of_λ_among_the_hybrids_as_percent_of_its_mean": 14}, "atoms_in_HSE06": {"orbital_that_takes_the_carrier": "By Löwdin's projections at x = 0.5 and one k-point, which can make like atoms differ, it has 52% on O1 (mostly p) and 36% on N1 (mostly p), and 0% on the half of the atoms that is furthest from the defect.", "bonds_and_near_distances_that_change_most_Å_from_0_to_-1": ["N1–O1 1.482 → 2.174", "Si1–N3 1.782 → 1.922", "Si1–N1 1.872 → 1.785", "Si3–N1 1.784 → 1.723", "N1–Si2 1.784 → 1.723", "Si4–N4 1.741 → 1.772"], "columns": "atom | place at x = 0, in Å from the defect's middle | move to x = 1, in Å | moments at x = 0 and 1, in μB | Bader charges likewise", "nearest_atoms": ["O1 | 0.00 0.00 0.00 | -0.41 0.15 0.00 | 0.00 0.72 | -0.90 -1.03", "N1 | 1.41 -0.46 0.00 | 0.28 0.02 0.00 | 0.00 0.16 | -1.60 -2.26", "Si1 | 1.11 1.39 0.00 | -0.13 -0.18 0.00 | 0.00 0.01 | 3.21 3.20", "Si2 | 1.48 -1.38 1.52 | 0.02 0.04 -0.07 | 0.00 0.01 | 3.19 3.19", "Si3 | 1.48 -1.38 -1.53 | 0.02 0.04 0.07 | 0.00 0.01 | 3.19 3.19", "N2 | -1.95 2.04 0.00 | -0.03 0.05 0.00 | 0.00 0.06 | -2.38 -2.35", "N3 | 2.78 2.01 0.00 | -0.04 -0.02 0.00 | 0.00 0.00 | -2.37 -2.34", "Si4 | 4.19 1.01 0.00 | -0.05 -0.01 0.00 | 0.00 0.00 | 3.18 3.17", "N4 | 5.61 2.02 0.00 | -0.02 0.00 0.00 | 0.00 0.00 | -2.39 -2.39"]}, "curves_in_HSE06": {"columns": "x | Q in u½Å | the cell's energy in eV above its own minimum, of O_i(0) | of O_i(-1). Brackets mark a point that the curve leaves out, as one charge's electrons are changing their state there or before it, and a dash one that wasn't obtained.", "points": ["-0.48 | -1.21 | 2.665 | –", "-0.38 | -0.96 | 1.451 | –", "-0.27 | -0.68 | 0.632 | –", "-0.18 | -0.45 | 0.247 | (3.867)", "0.00 | 0.00 | 0.000 | (3.445)", "0.25 | 0.63 | 0.317 | 1.961", "0.50 | 1.27 | 1.004 | 0.759", "0.75 | 1.90 | 1.778 | 0.164", "1.00 | 2.53 | 2.471 | 0.000", "1.22 | 3.10 | 2.975 | 0.105", "1.54 | 3.91 | (3.634) | 0.576", "1.86 | 4.70 | (4.466) | 1.405", "2.17 | 5.50 | – | 2.605"]}, "host_crystal": {"primitive_cell_Å": ["0.0000 0.0000 -2.9061", "3.8027 -6.5865 0.0000", "-7.6055 0.0000 0.0000"], "supercell_matrix": [[0, 2, 1], [0, 1, -1], [-4, -1, 0]], "nearest_image_Å": 13.2, "means_over_directions_in_r²SCAN": {"optical_permittivity": 4.02, "static_permittivity": 7.75, "mean_longitudinal_optical_phonon_meV": 130}, "masses_of_one_band_and_valley_in_HSE06": {"electron": {"density_of_states": 0.71, "harmonic_mean": 0.47}, "hole": {"density_of_states": 1.0, "harmonic_mean": 0.96}}}, "notes_on_the_results": {"notes_with_values_in_HSE06_unless_they_name_another_method": ["At the other charge's structure O_i(0) has a lower electronic state than the one whose values are given: by 0.32 eV in HSE06 (net spin 2 μB), 0.55 eV in DD-r²SCAN (net spin 2 μB), 0.52 eV in HISS (net spin 2 μB) and 0.33 eV in r²SCAN (net spin 2 μB).", "O_i(-1) is never the lowest charge (a negative U), by at least 0.07 eV: 0 and -2 are equal at 2.46 eV from the valence band's edge.", "In DD-r²SCAN the carrier changes its orbital on the defect between the minima. The curves keep to one orbital, so barriers beyond that change are less sure.", "In r²SCAN the relaxation energy of O_i(0) is from a calculated point that the curves leave out, where the carrier has partly spread. The extended curve passes above it, at 2.26 eV, since the spreading lowers that point and the extension can overshoot, so the hole's barrier is rough."]}, "run_times": ["HSE06 relaxation and search for lower electronic states in our DFT code, 2 runs (169 atoms): 139 to 279 s each on 32 vCPUs (AMD EPYC).", "HSE06 relaxation and search for lower electronic states in our DFT code (169 atoms): 21 s on one H100.", "HSE06 in our DFT code: both charges' relaxations, the points of both curves, and the searches for lower electronic states (169 atoms): 137 s on one H100.", "HSE06 relaxation of the perfect supercell, and band edges in the primitive cell, in our DFT code (168 atoms): 12 s on one H200.", "HSE06 electron–phonon couplings with the band edges in our DFT code (169 atoms): 48 s on one H100.", "DD-r²SCAN in our DFT code: both charges' relaxations, the points of both curves, and the searches for lower electronic states (169 atoms): 193 s on one H100.", "DD-r²SCAN relaxation of the perfect supercell, and band edges in the primitive cell, in our DFT code (168 atoms): 16 s on one H200.", "HISS in our DFT code: both charges' relaxations, the points of both curves, and the searches for lower electronic states (169 atoms): 212 s on one H100.", "HISS relaxation of the perfect supercell, and band edges in the primitive cell, in our DFT code (168 atoms): 27 s on one H200.", "r²SCAN in our DFT code: both charges' relaxations, the points of both curves, and the searches for lower electronic states (169 atoms): 572 s on 32 vCPUs (AMD EPYC 9755).", "r²SCAN relaxation of the perfect supercell, and band edges in the primitive cell, in our DFT code (168 atoms): 9 s on 32 vCPUs (AMD EPYC)."]}